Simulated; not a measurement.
{"formula": "PuTa4O12", "space_group": "I4/mmm", "property": "refractive index and optical absorption", "method": {"name": "r²SCAN by independent particles, moved to HSE06's gap, without excitons, local fields, phonons or spin–orbit coupling", "program": "dft", "known_error": "We have no test on magnets, and in our tests on 54 other crystals with direct gaps over 1.2 eV, it missed the refractive index measured below the gap by 3% on average."}, "notes": ["In a magnet one shift for all transitions is crude, and those within an ion's own shell, which colour many such crystals, are missing. Its magnetic order, with its orbitals, has less symmetry than the given structure, and so adds to any difference between polarisations. Domains, or warmth, would average that part out. With Pu, spin–orbit coupling could lower the edge by anything from almost nothing to about 1.2 eV, and no value from this spectrum is corrected for that. If p, d or f levels of Pu form a band edge, spin–orbit coupling mixes them, which can brighten a weak or forbidden transition, though not one that parity forbids, and can shrink the spread between polarisations. r²SCAN misplaces the f levels of Pu, so the transitions from or to them are unreliable.", "Spin–orbit coupling, which is left out, splits a partly filled f shell, and may change the gap and this spectrum markedly.", "The onsets share the error of HSE06's gap. We have no test on such magnets, and in our tests on four magnetic dioxides of actinides HSE06 missed the measured gap by 0.3 eV on average.", "The remaining notes are on the crystal's structure and ground state.", "A partly filled 5f shell has several states in r²SCAN, and a calculation can end in one that is up to 0.1 eV per atom above the lowest, with another gap and another ranking of the magnetic orders.", "r²SCAN puts the filled 5f levels of plutonium too high and the empty ones too low, so the real gap may be much wider than r²SCAN's, as it was by 1.5 to 2 eV in our tests of three dioxides.", "r²SCAN can choose the wrong magnetic order, or give one to a crystal that really has none."], "caution": "Some of these results are doubtful; see the notes after them.", "structure": {"cell": {"a": 7.802, "c": 7.626}, "sites": [["Pu", "2a", 0, 0, 0], ["Ta", "8f", 0.25, 0.25, 0.25], ["O", "8h", 0.283, 0.283, 0], ["O", "16n", 0, 0.2382, 0.1975]], "relaxed_in": "r²SCAN", "starting_structure": "a calculated one from the Alexandria database"}, "values": {"refractive_index_at_long_wavelengths": 2.14, "electronic_permittivity": 4.59, "refractive_index_at_589_nm": 2.22, "refractive_index_at_589_nm_by_polarisation": {"across c": 2.16, "along c": 2.33}, "birefringence_at_long_wavelengths": 0.163, "birefringence_at_589_nm": 0.176, "abbe_number": 20, "onset_of_direct_absorption_at_1_per_μm_eV": 3.08, "onset_above_band_gap_eV": 0.21, "onset_of_direct_absorption_at_10_per_μm_eV": 4.47, "direct_absorption_at_589_nm_per_μm": 0, "efficiency_of_an_ideal_solar_cell_0.5_μm_thick_by_direct_absorption_percent": 3.6}, "ground_state": {"method": "r²SCAN", "program": "dft", "energy_above_hull_meV_per_atom": 54, "magnetic_order": "antiferromagnetic", "kind_of_order_is_decided_in_this_method": false}, "notes_on_the_results": {"notes": ["Every transition is moved up by 1.40 eV, which makes the least direct gap 2.93 eV, as in HSE06. The band gap in HSE06 is 2.86 eV, and without phonons nothing is absorbed between the two.", "The transition across r²SCAN's least direct gap is forbidden or nearly so: its Kane energy 2|p|²/m is under 0.01 eV. The first transition at that point whose mean Kane energy is 1 eV or more lies 2.21 eV higher.", "Some polarisation reaches 1 per μm at 3.02 eV, and at 3.52 eV all of them do, a spread of 0.50 eV. By axis, it is first reached at 3.05 eV across c and 3.50 eV along c.", "Up to 10 eV, the mean ε₂, smoothed by 0.1 eV, has peaks of 0.59 at 3.6 eV and 6.4 at 7.1 eV.", "Sunlight (AM1.5G) offers 2.7 mA/cm² above the band gap of 2.86 eV, of which a film 500 nm thick on a mirror, with no reflection at its front, absorbs 1.5 by direct transitions. With only the radiative loss of a perfect absorber with that gap, a film's efficiency would be 3.6%.", "The order of its spins splits polarisations that the given structure makes alike, so the spread of the onsets is unsure, and the birefringence may owe something to that order.", "The remaining notes are on the crystal's structure and ground state.", "The ground state's moments on plutonium are the spins alone, without the orbital moments that spin–orbit coupling brings. The real moments on plutonium, and their order, may be quite different, or they may vanish.", "The magnetic order is undecided, since the lowest states are too close to rank with confidence.", "The gap depends on the order: in r²SCAN and on the same k-points, another state, with a net moment of 4.0 μB per formula unit, has a gap that is 0.07 eV narrower.", "In its magnetic order, a distortion strains the crystal by up to 0.5% and shifts atoms by up to 0.08 Å, which is averaged out in the structure that is given."]}, "run_times": {"this_property": ["HSE06 single point with band energies, 2 runs (34 atoms, 18 k-points, bands at 6 k-points, spin-polarised): 17 to 18 min each on 16 vCPUs (Intel Xeon).", "PBEsol+U single point, 2 runs (34 atoms, 9 k-points, spin-polarised): 23 to 26 s each on 4 vCPUs (Intel Xeon).", "PBEsol+U search for the lowest filling of the orbitals (34 atoms, 9 k-points, spin-polarised, light settings): 3.5 min on 4 vCPUs (Intel Xeon).", "r²SCAN single point with independent-particle optics, 2 runs (34 atoms, 108 k-points, spin-polarised): 2.0 min (1 k-point for the optics, 112 empty bands) and 2.4 h (164 empty bands, k·p interpolation between the k-points) on 16 vCPUs (Intel Xeon).", "Together these used 49 vCPU-hours."]}}